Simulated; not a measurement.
{"formula": "SrPdZn11", "space_group": "C2/m", "property": "Bader charges", "method": {"name": "r²SCAN, with Bader's analysis of the density", "program": "our DFT code", "known_error": "In our tests on over 100 crystals, our DFT code's and VASP's mean charges of an element differed by 0.01 e in the median, and by about 0.3 e at most, in perchlorates, where our DFT code's match a calculation with all the electrons."}, "notes": ["Sites are numbered by element in the order of the structure's list, and are given only where an element's atoms differ by 0.05 e or more.", "A Bader charge is not an oxidation state: in a salt it's usually smaller, and in an alloy it also counts how the atoms share the space.", "Our own script averages the atoms' charges, and gives any maximum of the density on a bond between two like atoms of a non-metal or metalloid to those atoms.", "Electrons between the atoms, as in an electride, count as an atom's unless the density has a maximum there."], "structure": {"cell": {"a": 5.1, "b": 12.842, "c": 6.816, "beta": 111.48}, "sites": [["Sr", "2a", 0, 0, 0], ["Pd", "2c", 0, 0, 0.5], ["Zn", "2d", 0, 0.5, 0.5], ["Zn", "4e", 0.25, 0.25, 0], ["Zn", "8j", 0.1139, 0.3834, 0.2304], ["Zn", "8j", 0.1689, 0.177, 0.3585]], "relaxed_in": "r²SCAN", "starting_structure": "a calculated one from the Alexandria database"}, "values": {"mean_charges_e": {"Sr": 1.32, "Pd": -0.8, "Zn": -0.05}, "charges_of_unlike_sites_e": {"Zn1": 0.04, "Zn2": -0.16, "Zn3": -0.08, "Zn4": 0.02}, "mean_basin_volumes_Å3": {"Sr": 17.9, "Pd": 19.0, "Zn": 15.5}}, "ground_state": {"method": "r²SCAN", "program": "our DFT code", "energy_above_hull_meV_per_atom": 68, "magnetic_order": "none"}, "run_times": {"this_property": ["Our DFT code, r²SCAN single point with Bader charges (13 atoms, 450 k-points): 23 s on 16 vCPUs (AMD EPYC)."]}}